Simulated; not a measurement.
{"material": "La₂Ni₃ on 4H-SiC(000-1)", "family": "contacts to silicon carbide", "design": {"semiconductor": "4H-SiC", "face": "(000-1)", "contact": "La2Ni3"}, "name": "La₂Ni₃ on 4H-SiC(000-1)", "semiconductor": "4H-SiC", "semiconductor_face": "(000-1)", "contact": "La2Ni3", "contact_structure": "relaxed from COD 1540869", "contact_space_group": "Cmce", "spin": "none, so any magnetic order is left out", "terminating_element": null, "segregated_element": null, "method": "Periodic cells of alternating semiconductor and contact, each with two interfaces and its own orientation of the contact, which takes the strain. The learned potential PET-MAD chose each cell's endings and arrangement. Our DFT code then relaxed all but the semiconductor's middle in r²SCAN (PAW, 480 eV). A barrier joins r²SCAN's Fermi level to the bulk's HSE06 band edges through the electrostatic potential in that middle, with spin–orbit coupling in the valence edge. It is the named face's, and the interface energy is the mean of that face's and the opposite one's. The interface energy is against the bulk semiconductor and the strained contact, whose strain energy is the learned potential's, at the chemical potentials given, which are in the middle of any range that is left free, and against the pure element for any added atoms. That with no reservoir has each cell at the potentials that favour it least, of those that the two crystals allow. A relaxation has settled once its forces are under 0.12 eV/Å and the next step promises under 0.03 eV, or once they are under 0.35 eV/Å and two steps have gained under 0.03 eV.", "check_against_measurements": {"summary": "This method failed its comparison with measurements on such contacts. Against 8 published barriers of cleanly laid or reacted contacts on bare 6H-SiC, it was 0.39 eV off (root mean square), and 0.18 eV too high on average. Seven more, on oxygen-covered 3C-SiC, were 0.71 eV too low. Over all 15, the difference between two contacts was 0.51 eV off, which is worse than the 0.41 eV of predicting none, and had the right sign in only 12 of 23 pairs that differ by 0.2 eV or more. Most compounds, and interface energies, are unchecked. The calculated gaps are 0.11 to 0.14 eV under the measured ones in Hara's thesis (Kyoto University). So these values are this method's, and aren't known to be a real contact's.", "properties": {}}, "notes": ["with one cell, the barrier is that of the arrangement found, and another search could give a different one", "on this polar face the barrier is rough, as the potential's slope in the semiconductor's middle is followed in a straight line to the face", "every interface is clean and at 0 K; the search lets the outer 3 to 4 Å of each crystal mix, which for a reactive metal can take up most or all of the contact, as that may be only 11 Å thick", "the search is short and can miss the lowest arrangement, and the barriers have no image lowering or band bending", "the k-mesh is shifted to leave out the zone's centre, so states at a band's very edge aren't sampled; a negative barrier means that the Fermi level lies in the band, and its size is rough", "VASP supplied the band edges' small steps from the k-mesh to the true extrema, and the spin–orbit shift", "the search could add or remove outer atoms, so the element that meets the contact needn't be the one that usually ends this face"], "electron_barrier_eV": 1.2, "hole_barrier_eV": 1.93, "hse06_band_gap_eV": 3.14, "interface_energy_J_per_m2": 0.94, "interface_energy_with_no_reservoir_J_per_m2": 1.36, "values_are": "means over the cells", "cells_without_a_result": 0, "barrier_standard_error_eV": 0.27, "barrier_standard_error_is": "from the 0.27 eV by which such a contact's cells usually scatter", "chemical_potentials_against_the_elements_eV": {"Si": -0.36, "C": -0.36, "La": -0.34, "Ni": -0.23}, "cells": [{"contact_face": "(010)", "contact_strains_percent": [0.8, -7.0], "area_angstrom2": 73.7, "formula": "C72La24Ni39Si81", "electron_barrier_eV": 1.2, "hole_barrier_eV": 1.93, "interface_energy_J_per_m2": 0.94, "rough_electron_barrier_at_the_opposite_face_eV": 1.21, "k_mesh": [4, 4, 1], "largest_force_eV_per_angstrom": 0.068, "relaxation_settled": true, "thickest_mixed_layer_angstrom": 0.4, "contact_atoms": 63, "contact_atoms_over_3.6_angstrom_from_the_semiconductors": 40, "structure_from_the_learned_potential": {"lattice_angstrom": [[9.227, 0.0, 0.0], [4.614, 7.991, 0.0], [1.182, -0.265, 37.249]], "species": ["La", "La", "La", "La", "Ni", "Ni", "Ni", "Ni", "Ni", "Ni", "Si", "Si", "Si", "Si", "Si", "Si", "Si", "Si", "Si", "C", "C", "C", "C", "C", "C", "C", "C", "C", "Si", "Si", "Si", "Si", "Si", "Si", "Si", "Si", "Si", "C", "C", "C", "C", "C", "C", "C", "C", "C", "Si", "Si", "Si", "Si", "Si", "Si", "Si", "Si", "Si", "C", "C", "C", "C", "C", "C", "C", "C", "C", "Si", "Si", "Si", "Si", "Si", "Si", "Si", "Si", "Si", "C", "C", "C", "C", "C", "C", "C", "C", "C", "Si", "Si", "Si", "Si", "Si", "Si", "Si", "Si", "Si", "C", "C", "C", "C", "C", "C", "C", "C", "C", "Si", "Si", "Si", "Si", "Si", "Si", "Si", "Si", "Si", "C", "C", "C", "C", "C", "C", "C", "C", "C", "Si", "Si", "Si", "Si", "Si", "Si", "Si", "Si", "Si", "C", "C", "C", "C", "C", "C", "C", "C", "C", "Si", "Si", "Si", "Si", "Si", "Si", "Si", "Si", "Si", "C", "C", "C", "C", "C", "C", "C", "C", "C", "Ni", "Si", "Si", "Si", "Si", "Si", "Si", "Si", "Si", "Si", "Ni", "Ni", "Ni", "Ni", "Ni", "Ni", "Ni", "Ni", "La", "La", "La", "La", "La", "La", "La", "La", "Ni", "Ni", "Ni", "Ni", "Ni", "Ni", "Ni", "Ni", "Ni", "Ni", "Ni", "Ni", "La", "La", "La", "La", "La", "La", "La", "La", "Ni", "Ni", "Ni", "Ni", "Ni", "Ni", "Ni", "Ni", "Ni", "Ni", "Ni", "Ni", "La", "La", "La", "La"], "cartesian_positions_angstrom": [[4.253, 6.711, -13.188], [6.31, 3.518, -12.95], [4.868, 0.395, -13.048], [2.782, 3.632, -12.918], [8.887, 5.117, -12.754], [9.183, 2.812, -12.2], [7.05, 6.562, -12.296], [1.518, 0.898, -11.978], [10.936, 6.321, -11.861], [7.67, 0.84, -11.828], [4.606, 2.649, -10.494], [6.156, 5.408, -10.47], [9.232, 5.327, -10.464], [7.632, 7.975, -10.422], [10.708, 2.619, -10.363], [7.74, 2.659, -10.356], [3.096, 5.349, -10.357], [0.016, 0.028, -10.327], [10.807, 7.989, -10.286], [6.156, 3.576, -9.883], [3.059, 3.535, -9.848], [4.599, 0.874, -9.848], [4.622, 6.235, -9.763], [7.704, 6.215, -9.767], [9.235, 3.578, -9.725], [1.539, 0.882, -9.682], [10.766, 6.205, -9.71], [7.706, 0.906, -9.663], [6.152, 3.562, -7.93], [3.071, 3.548, -7.906], [4.607, 0.886, -7.903], [7.692, 6.218, -7.877], [4.616, 6.224, -7.866], [9.23, 3.558, -7.846], [10.766, 6.212, -7.846], [1.538, 0.886, -7.824], [7.696, 0.894, -7.814], [4.613, 4.436, -7.294], [6.137, 1.79, -7.279], [3.084, 1.781, -7.267], [7.68, 4.441, -7.266], [9.225, 7.11, -7.257], [10.774, 4.436, -7.251], [6.155, 7.098, -7.242], [12.305, 7.101, -7.236], [9.232, 1.785, -7.224], [6.145, 1.784, -5.363], [7.685, 4.441, -5.359], [9.227, 7.108, -5.353], [9.229, 1.782, -5.336], [10.77, 4.438, -5.35], [12.304, 7.102, -5.342], [3.082, 1.78, -5.357], [4.614, 4.437, -5.37], [6.153, 7.1, -5.346], [7.684, 0.892, -4.726], [9.226, 3.558, -4.723], [10.764, 6.215, -4.724], [1.543, 0.889, -4.724], [3.08, 3.552, -4.728], [4.614, 6.21, -4.726], [4.615, 0.891, -4.727], [6.149, 3.554, -4.731], [7.692, 6.215, -4.725], [7.69, 0.888, -2.832], [9.227, 3.552, -2.832], [10.765, 6.215, -2.832], [1.538, 0.888, -2.832], [3.076, 3.552, -2.832], [4.614, 6.215, -2.832], [4.614, 0.888, -2.832], [6.152, 3.552, -2.832], [7.69, 6.215, -2.832], [0.0, 0.0, -2.209], [1.538, 2.664, -2.209], [3.076, 5.327, -2.209], [3.076, 0.0, -2.209], [4.614, 2.664, -2.209], [6.152, 5.327, -2.209], [6.152, 0.0, -2.209], [7.69, 2.664, -2.209], [9.227, 5.327, -2.209], [0.0, 0.0, -0.315], [1.538, 2.664, -0.315], [3.076, 5.327, -0.315], [3.076, 0.0, -0.315], [4.614, 2.664, -0.315], [6.152, 5.327, -0.315], [6.152, 0.0, -0.315], [7.69, 2.664, -0.315], [9.227, 5.327, -0.315], [7.69, 0.888, 0.315], [9.227, 3.552, 0.315], [10.765, 6.215, 0.315], [1.538, 0.888, 0.315], [3.076, 3.552, 0.315], [4.614, 6.215, 0.315], [4.614, 0.888, 0.315], [6.152, 3.552, 0.315], [7.69, 6.215, 0.315], [7.69, 0.888, 2.203], [9.227, 3.552, 2.203], [10.765, 6.215, 2.203], [1.538, 0.888, 2.203], [3.076, 3.552, 2.203], [4.614, 6.215, 2.203], [4.614, 0.888, 2.203], [6.152, 3.552, 2.203], [7.69, 6.215, 2.203], [6.152, 1.776, 2.826], [7.69, 4.44, 2.826], [9.227, 7.103, 2.826], [9.227, 1.776, 2.826], [10.765, 4.44, 2.826], [12.303, 7.103, 2.826], [3.076, 1.776, 2.826], [4.614, 4.44, 2.826], [6.152, 7.103, 2.826], [6.145, 1.776, 4.703], [7.694, 4.44, 4.716], [9.226, 7.096, 4.716], [9.238, 1.772, 4.715], [10.767, 4.438, 4.72], [12.303, 7.095, 4.713], [3.076, 1.78, 4.726], [4.607, 4.446, 4.72], [6.149, 7.106, 4.734], [7.689, 0.886, 5.305], [9.236, 3.542, 5.356], [10.766, 6.209, 5.358], [1.55, 0.893, 5.391], [3.071, 3.557, 5.375], [4.61, 6.215, 5.382], [4.607, 0.878, 5.343], [6.15, 3.559, 5.327], [7.685, 6.217, 5.366], [7.679, 0.886, 7.158], [6.145, 3.561, 7.194], [4.619, 0.865, 7.22], [9.23, 3.532, 7.242], [10.764, 6.209, 7.246], [7.678, 6.201, 7.254], [3.078, 3.565, 7.274], [4.602, 6.221, 7.286], [1.534, 0.882, 7.299], [4.63, 2.652, 7.792], [7.669, 2.656, 7.784], [6.169, 0.0, 7.81], [9.19, 0.024, 7.833], [9.22, 5.305, 7.838], [6.146, 5.313, 7.896], [12.293, 5.339, 7.926], [7.721, 7.967, 7.962], [1.551, 2.688, 7.974], [2.312, 1.3, 9.578], [7.459, 2.456, 9.631], [4.75, 2.402, 9.637], [6.281, 0.331, 9.674], [9.157, 0.304, 9.701], [9.198, 5.252, 9.737], [6.285, 5.3, 9.806], [12.139, 5.354, 9.838], [7.951, 7.386, 9.916], [10.593, 3.24, 9.922], [9.954, 6.894, 11.004], [5.982, 7.277, 11.019], [3.326, 3.318, 11.04], [8.618, 3.558, 11.089], [12.429, 7.216, 11.122], [6.063, 3.463, 11.142], [4.617, 5.323, 11.405], [7.331, 1.433, 11.741], [4.312, 1.068, 12.329], [10.104, 1.553, 12.458], [7.609, 5.721, 12.605], [10.903, 4.879, 12.637], [5.012, 6.903, 14.257], [7.587, 2.883, 14.312], [11.057, 7.664, 14.278], [4.244, 3.679, 14.24], [2.382, 1.3, 14.916], [9.282, 5.298, 15.139], [10.485, 3.301, 15.096], [8.105, 7.287, 14.944], [11.616, 5.3, 15.854], [4.758, 1.346, 15.653], [9.304, 1.274, 15.841], [6.923, 5.275, 15.781], [12.734, 7.286, 16.724], [5.848, 3.294, 16.745], [7.011, 1.316, 16.753], [4.655, 5.268, 16.697], [8.827, 3.697, 17.421], [6.434, 7.611, 17.279], [2.956, 2.811, 17.355], [9.766, 7.061, 17.353], [8.708, 0.936, 19.281], [6.313, 4.935, 19.243], [5.413, 1.747, 19.368], [12.208, 5.642, 19.159], [10.432, 3.309, 20.047], [8.147, 7.327, 19.738], [9.322, 5.303, 19.794], [2.367, 1.344, 19.838], [10.412, 7.314, 20.743], [3.547, 3.313, 20.799], [8.062, 3.257, 20.742], [5.897, 7.334, 20.776], [6.896, 1.271, 21.703], [4.785, 5.321, 21.527], [5.803, 3.293, 21.909], [12.781, 7.33, 21.476], [7.951, 5.598, 22.107], [9.726, 1.683, 22.517], [11.279, 5.127, 22.363], [3.707, 0.878, 22.184]]}, "structure_relaxed_in_r2scan": {"lattice_angstrom": [[9.227, 0.0, 0.0], [4.614, 7.991, 0.0], [1.171, -0.259, 37.471]], "species": ["La", "La", "La", "La", "Ni", "Ni", "Ni", "Ni", "Ni", "Ni", "Si", "Si", "Si", "Si", "Si", "Si", "Si", "Si", "Si", "C", "C", "C", "C", "C", "C", "C", "C", "C", "Si", "Si", "Si", "Si", "Si", "Si", "Si", "Si", "Si", "C", "C", "C", "C", "C", "C", "C", "C", "C", "Si", "Si", "Si", "Si", "Si", "Si", "Si", "Si", "Si", "C", "C", "C", "C", "C", "C", "C", "C", "C", "Si", "Si", "Si", "Si", "Si", "Si", "Si", "Si", "Si", "C", "C", "C", "C", "C", "C", "C", "C", "C", "Si", "Si", "Si", "Si", "Si", "Si", "Si", "Si", "Si", "C", "C", "C", "C", "C", "C", "C", "C", "C", "Si", "Si", "Si", "Si", "Si", "Si", "Si", "Si", "Si", "C", "C", "C", "C", "C", "C", "C", "C", "C", "Si", "Si", "Si", "Si", "Si", "Si", "Si", "Si", "Si", "C", "C", "C", "C", "C", "C", "C", "C", "C", "Si", "Si", "Si", "Si", "Si", "Si", "Si", "Si", "Si", "C", "C", "C", "C", "C", "C", "C", "C", "C", "Ni", "Si", "Si", "Si", "Si", "Si", "Si", "Si", "Si", "Si", "Ni", "Ni", "Ni", "Ni", "Ni", "Ni", "Ni", "Ni", "La", "La", "La", "La", "La", "La", "La", "La", "Ni", "Ni", "Ni", "Ni", "Ni", "Ni", "Ni", "Ni", "Ni", "Ni", "Ni", "Ni", "La", "La", "La", "La", "La", "La", "La", "La", "Ni", "Ni", "Ni", "Ni", "Ni", "Ni", "Ni", "Ni", "Ni", "Ni", "Ni", "Ni", "La", "La", "La", "La"], "cartesian_positions_angstrom": [[4.291, 6.716, -13.146], [6.304, 3.519, -12.952], [4.888, 0.381, -13.02], [2.761, 3.653, -12.928], [8.912, 5.055, -12.776], [9.168, 2.745, -12.285], [7.066, 6.532, -12.337], [1.54, 0.881, -11.956], [10.92, 6.326, -11.842], [7.67, 0.815, -11.846], [4.602, 2.651, -10.52], [6.139, 5.406, -10.48], [9.236, 5.33, -10.458], [7.634, 7.973, -10.408], [10.707, 2.623, -10.364], [7.742, 2.655, -10.375], [3.109, 5.349, -10.379], [0.006, 0.019, -10.32], [10.807, 7.993, -10.281], [6.159, 3.574, -9.881], [3.059, 3.539, -9.839], [4.598, 0.876, -9.833], [4.621, 6.233, -9.739], [7.706, 6.211, -9.766], [9.233, 3.58, -9.725], [1.535, 0.884, -9.682], [10.769, 6.203, -9.702], [7.705, 0.912, -9.657], [6.154, 3.561, -7.94], [3.068, 3.549, -7.913], [4.606, 0.885, -7.902], [7.692, 6.215, -7.878], [4.613, 6.223, -7.86], [9.228, 3.561, -7.848], [10.764, 6.211, -7.845], [1.537, 0.887, -7.823], [7.694, 0.895, -7.81], [4.612, 4.434, -7.286], [6.137, 1.79, -7.27], [3.082, 1.781, -7.259], [7.68, 4.441, -7.258], [9.225, 7.109, -7.249], [10.773, 4.436, -7.241], [6.156, 7.099, -7.236], [12.302, 7.103, -7.225], [9.232, 1.786, -7.217], [6.143, 1.784, -5.362], [7.683, 4.44, -5.358], [9.226, 7.108, -5.353], [9.229, 1.781, -5.335], [10.77, 4.438, -5.349], [12.303, 7.102, -5.341], [3.082, 1.78, -5.356], [4.614, 4.436, -5.37], [6.154, 7.1, -5.346], [7.684, 0.892, -4.722], [9.226, 3.558, -4.719], [10.763, 6.215, -4.719], [1.542, 0.889, -4.72], [3.079, 3.552, -4.724], [4.614, 6.211, -4.722], [4.614, 0.89, -4.723], [6.149, 3.554, -4.726], [7.691, 6.215, -4.72], [7.69, 0.888, -2.832], [9.227, 3.552, -2.832], [10.765, 6.215, -2.832], [1.538, 0.888, -2.832], [3.076, 3.552, -2.832], [4.614, 6.215, -2.832], [4.614, 0.888, -2.832], [6.152, 3.552, -2.832], [7.69, 6.215, -2.832], [0.0, 0.0, -2.209], [1.538, 2.664, -2.209], [3.076, 5.327, -2.209], [3.076, 0.0, -2.209], [4.614, 2.664, -2.209], [6.152, 5.327, -2.209], [6.152, 0.0, -2.209], [7.69, 2.664, -2.209], [9.227, 5.327, -2.209], [0.0, 0.0, -0.315], [1.538, 2.664, -0.315], [3.076, 5.327, -0.315], [3.076, 0.0, -0.315], [4.614, 2.664, -0.315], [6.152, 5.327, -0.315], [6.152, 0.0, -0.315], [7.69, 2.664, -0.315], [9.227, 5.327, -0.315], [7.69, 0.888, 0.315], [9.227, 3.552, 0.315], [10.765, 6.215, 0.315], [1.538, 0.888, 0.315], [3.076, 3.552, 0.315], [4.614, 6.215, 0.315], [4.614, 0.888, 0.315], [6.152, 3.552, 0.315], [7.69, 6.215, 0.315], [7.69, 0.888, 2.203], [9.227, 3.552, 2.203], [10.765, 6.215, 2.203], [1.538, 0.888, 2.203], [3.076, 3.552, 2.203], [4.614, 6.215, 2.203], [4.614, 0.888, 2.203], [6.152, 3.552, 2.203], [7.69, 6.215, 2.203], [6.152, 1.776, 2.826], [7.69, 4.44, 2.826], [9.227, 7.103, 2.826], [9.227, 1.776, 2.826], [10.765, 4.44, 2.826], [12.303, 7.103, 2.826], [3.076, 1.776, 2.826], [4.614, 4.44, 2.826], [6.152, 7.103, 2.826], [6.142, 1.777, 4.701], [7.693, 4.439, 4.718], [9.226, 7.096, 4.717], [9.235, 1.773, 4.713], [10.767, 4.436, 4.722], [12.301, 7.094, 4.712], [3.074, 1.779, 4.726], [4.607, 4.444, 4.72], [6.147, 7.104, 4.733], [7.685, 0.888, 5.286], [9.235, 3.541, 5.352], [10.764, 6.207, 5.35], [1.546, 0.893, 5.383], [3.072, 3.555, 5.373], [4.608, 6.213, 5.373], [4.605, 0.878, 5.333], [6.148, 3.558, 5.321], [7.684, 6.217, 5.358], [7.668, 0.889, 7.132], [6.146, 3.562, 7.192], [4.614, 0.864, 7.211], [9.223, 3.533, 7.242], [10.762, 6.206, 7.242], [7.674, 6.202, 7.247], [3.077, 3.563, 7.278], [4.594, 6.218, 7.28], [1.525, 0.88, 7.296], [4.634, 2.647, 7.792], [7.664, 2.65, 7.771], [6.165, 0.002, 7.785], [9.171, 0.023, 7.808], [9.214, 5.305, 7.83], [6.142, 5.317, 7.886], [12.291, 5.338, 7.922], [7.715, 7.966, 7.943], [1.546, 2.688, 7.962], [2.263, 1.298, 9.553], [7.452, 2.42, 9.623], [4.806, 2.424, 9.63], [6.307, 0.314, 9.644], [9.103, 0.296, 9.661], [9.183, 5.249, 9.722], [6.275, 5.326, 9.79], [12.137, 5.355, 9.834], [7.928, 7.391, 9.91], [10.629, 3.269, 9.921], [9.926, 6.918, 10.957], [5.946, 7.305, 10.967], [3.366, 3.32, 11.005], [8.63, 3.524, 11.043], [12.372, 7.221, 11.139], [6.109, 3.522, 11.124], [4.613, 5.354, 11.437], [7.297, 1.462, 11.867], [4.279, 1.076, 12.31], [10.052, 1.55, 12.392], [7.654, 5.722, 12.562], [10.894, 4.891, 12.607], [5.108, 6.924, 14.305], [7.59, 2.909, 14.285], [11.095, 7.64, 14.313], [4.238, 3.707, 14.29], [2.412, 1.313, 14.972], [9.293, 5.295, 15.187], [10.48, 3.291, 15.12], [8.134, 7.307, 15.027], [11.626, 5.293, 15.918], [4.752, 1.35, 15.754], [9.332, 1.265, 15.869], [6.941, 5.285, 15.84], [12.776, 7.294, 16.805], [5.853, 3.292, 16.8], [7.03, 1.319, 16.725], [4.677, 5.274, 16.782], [8.763, 3.663, 17.446], [6.487, 7.618, 17.343], [2.942, 2.886, 17.383], [9.848, 7.02, 17.393], [8.742, 0.926, 19.41], [6.318, 4.952, 19.409], [5.33, 1.725, 19.493], [12.202, 5.604, 19.355], [10.425, 3.307, 20.201], [8.17, 7.349, 19.866], [9.293, 5.286, 19.913], [2.375, 1.354, 20.006], [10.434, 7.319, 20.829], [3.506, 3.307, 21.028], [8.062, 3.251, 20.887], [5.941, 7.332, 20.926], [6.898, 1.249, 21.812], [4.818, 5.313, 21.723], [5.799, 3.243, 22.018], [12.824, 7.329, 21.569], [7.899, 5.606, 22.251], [9.743, 1.698, 22.686], [11.233, 5.183, 22.577], [3.8, 0.901, 22.449]]}}], "notes_on_the_results": {"notes": ["the search could add or remove atoms at the chemical potentials given, as if from a reservoir, and the interface energy includes what that gained; had the two crystals been their only source, with pure elements left over, the same cells would give 1.36 J/m², or less if those elements reacted in turn"]}, "run_times": ["structure search with the learned potential PET-MAD (216 atoms): 892 s on 16 vCPUs (AMD EPYC).", "r²SCAN relaxation in our DFT code (216 atoms): 240 s on 16 vCPUs (AMD EPYC).", "r²SCAN single point in our DFT code (216 atoms): 1,904 s on 16 vCPUs (AMD EPYC)."]}